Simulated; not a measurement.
{"formula": "AgCu2TeO6", "space_group": "C2/c", "property": "Bader charges", "method": {"name": "r²SCAN+U (U = 3 eV on Cu), with Bader's analysis of the density", "program": "our DFT code", "known_error": "In our tests on over 100 crystals, our DFT code's and VASP's mean charges of an element differed by 0.01 e in the median, and by about 0.3 e at most, in perchlorates, where our DFT code's match a calculation with all the electrons."}, "notes": ["A Bader charge is not an oxidation state: in a salt it's usually smaller, and in an alloy it also counts how the atoms share the space.", "Our own script averages the atoms' charges, and gives any maximum of the density on a bond between two like atoms of a non-metal or metalloid to those atoms.", "The values leave out spin–orbit coupling.", "The remaining notes are on the crystal's structure and ground state.", "r²SCAN+U can choose the wrong magnetic order, or give one to a crystal that really has none.", "Where Cu is beyond divalent, the gap and the moments can be false: r²SCAN with a U gave both to LaCuO₃, whose films are paramagnetic metals (Wang et al., arXiv:2504.07369, 2025)."], "caution": "The crystal's structure or ground state is in some doubt; see the notes after the results.", "structure": {"cell": {"a": 10.521, "b": 8.244, "c": 6.708, "beta": 111.12}, "sites": [["Ag", "4e", 0, 0.1219, 0.25], ["Cu", "8f", 0.1891, 0.4489, 0.1174], ["Te", "4e", 0, 0.7355, 0.25], ["O", "8f", 0.0353, 0.3059, 0.0492], ["O", "8f", 0.1164, 0.0859, 0.7303], ["O", "8f", 0.1594, 0.4081, 0.8224]], "relaxed_in": "r²SCAN+U (U = 3 eV on Cu)", "starting_structure": "a calculated one from the Alexandria database"}, "values": {"mean_charges_e": {"Ag": 1.01, "Cu": 1.24, "Te": 3.33, "O": -1.14}, "mean_basin_volumes_Å3": {"Ag": 18.8, "Cu": 12.1, "Te": 9.2, "O": 13.7}}, "ground_state": {"method": "r²SCAN+U", "program": "our DFT code", "energy_above_hull_meV_per_atom": 102, "magnetic_order": "antiferromagnetic"}, "notes_on_the_results": {"notes": ["The remaining notes are on the crystal's structure and ground state.", "The crystal has moments on Ag, which has no U, and in our tests on such compounds the gap in r²SCAN+U was typically a third of HSE06's."]}, "run_times": {"this_property": ["Our DFT code, r²SCAN+U single point with Bader charges (40 atoms, 72 k-points, spin-polarised): 2.1 min on 16 vCPUs (AMD EPYC)."]}}